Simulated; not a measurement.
{"formula": "RbBiGeS4", "space_group": "P2_1/c", "property": "the gap in a hybrid whose share of exact exchange follows the crystal's screening", "method": {"name": "a dielectric-dependent hybrid, starting from the crystal as relaxed in r²SCAN+rVV10", "program": "dft", "run_in": "DD-r²SCANH with spin–orbit coupling", "in_general": "DD-r²SCANH is r²SCAN with a share 1/ε∞ of exact exchange at every range. Elements beyond Ni bring spin–orbit coupling, except beside some lanthanides. Zero-point motion, narrowing wide gaps by up to 1 eV, is omitted. Allowing for both, over 39 solids (Riemelmoser et al., 2026, Nat. Commun. 17, 8323) its mean error was 0.1 eV for gaps under 4.5 eV and 0.4 above. HSE06 rivals it only below 2 eV. The DFT code gives the permittivity and the levels, and our own scripts find the band edges among them.", "caveats": ["This hybrid has no fitted number, but its authors chose r²SCAN as its base by agreement with measured band gaps, and this crystal may have been among those compared."]}, "caution": "Some of these results are doubtful; see the notes after them.", "values": {"band_gap_by_DD-r²SCANH_in_eV": 2.6, "excess_of_the_least_direct_gap_over_the_band_gap_by_DD-r²SCANH_in_eV": 0.15, "electronic_permittivity_by_r²SCAN": 5.7}, "structure": {"cell": {"a": 6.57, "b": 6.784, "c": 17.804, "beta": 108.32}, "sites": [["Rb", "4e", 0.225, 0.2505, 0.466], ["Bi", "4e", 0.2626, 0.2052, 0.2205], ["Ge", "4e", 0.2936, 0.7306, 0.8413], ["S", "4e", 0.0859, 0.7527, 0.4167], ["S", "4e", 0.0858, 0.6734, 0.7174], ["S", "4e", 0.4735, 0.5124, 0.1355], ["S", "4e", 0.5025, 0.0037, 0.1445]], "relaxed_in": "r²SCAN+rVV10", "starting_structure": "a measured one from the Crystallography Open Database"}, "notes_on_the_results": {"notes": ["The DFT code calculated the crystal as relaxed in r²SCAN+rVV10, with no atom moved, in the dielectric-dependent hybrid DD-r²SCANH, which here is r²SCAN with 17.5% exact exchange at every range.", "That share is the inverse of the electronic permittivity, which by perturbation theory in r²SCAN is 5.70, the mean of the principal values 4.27, 6.18 and 6.67. One share is a rough description of screening that differs so much by direction.", "Band gap in DD-r²SCANH, with spin–orbit coupling: 2.60 eV, indirect, from a point near k = (0.19, 0.19, −0.44) to the zone-boundary point k = (0.5, 0, 0). The least direct gap is 2.76 eV, at the zone-boundary point k = (0.5, 0, 0). Without the coupling the band gap is 3.03 eV. The change that the coupling makes was found on a coarser k-mesh. Here k is in the reciprocal axes of the conventional cell."]}, "run_times": {"this_calculation": ["r²SCAN DFPT permittivity and Born charges with their ground state (28 atoms, 24 k-points, further k-points of its own for the field's response): 47 s on 16 vCPUs (AMD EPYC).", "r²SCAN-based global hybrid single point with band energies (28 atoms, 18 k-points, bands at 7 k-points): 5.4 min on 32 vCPUs (Intel Xeon).", "r²SCAN-based global hybrid single point with band energies (28 atoms, 9 k-points, bands at 8 k-points): 9.7 min on 16 vCPUs (Intel Xeon).", "r²SCAN+SOC single point with band energies (28 atoms, 12 k-points, with a search for the band edges over many further k-points): 60 s on 16 vCPUs (Intel Xeon).", "r²SCAN-based global hybrid+SOC single point with band energies (28 atoms, 9 k-points, bands at 3 k-points): 66 min on 8 vCPUs (AMD EPYC).", "Together these used 15 vCPU-hours."]}}